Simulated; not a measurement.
{"formula": "BaSn2F6", "space_group": "C2/c", "property": "relaxed structure and formation energy", "method": {"name": "r²SCAN", "program": "dft", "known_error": "On oxides and halides in our tests, it missed measured formation enthalpies by 0.07 eV per atom and volumes by 1% on average. Its competing phases and elements may have used any of our builds. Put on one zero, their energies agreed within 0.13 meV per atom in nine of ten, but about one magnetic run in fifty ended in another state."}, "notes": ["A learned potential took the relaxation's first steps, and DFT finished it. No distortion of lower symmetry was looked for, except any that an order of spins or orbitals brings, so the crystal may be unstable against one.", "The values with spin–orbit coupling rest on a further run, with no atom moved. All the others leave it out.", "The hull is built from a list of measured and predicted phases of these elements, in the same method. Most of those were relaxed by a learned potential and then loosely by DFT, which in a few left the potential's cell as it was.", "A label such as F1 counts that element's sites, in the structure's order.", "The formation energy is relative to bcc Ba, grey Sn and F₂ molecules.", "The gap of a halide in r²SCAN is typically 25 to 35% too narrow, by our tests."], "values": {"formation_energy_eV_per_atom": -3.031, "energy_above_hull_meV_per_atom": 0, "cohesive_energy_eV_per_atom": 4.57, "band_gap_eV": 4.26, "gap_is_direct": false, "least_direct_gap_eV": 4.39, "density_g_per_cm3": 4.91, "volume_Å3_per_atom": 18.38, "magnetic_order": "none", "formation_energy_with_spin_orbit_eV_per_atom": -3.024, "band_gap_with_spin_orbit_eV": 4.24, "least_direct_gap_with_spin_orbit_eV": 4.37, "dimensions_of_bonding": 3, "is_polar": false, "nearest_neighbours_Å": {"Sn–F": 2.07, "Ba–F": 2.65}, "neighbours": {"Ba": "10 F at 2.65 to 2.96 Å", "Sn": "5 F (3 at 2.07 to 2.09 and 2 at 2.73 to 2.78 Å) [SnF₃ trigonal pyramid]", "F1": "2 Sn at 2.07 and 2.73 Å and 1 Ba at 2.65 Å", "F2": "1 Sn at 2.08 Å and 2 Ba at 2.66 and 2.83 Å", "F3": "2 Sn at 2.09 and 2.78 Å and 2 Ba at 2.89 and 2.96 Å"}, "shortest_distances_of_other_pairs_Å": {"Sn–Sn": 3.91}, "lowest_mixture_of_other_formulas": [{"formula": "BaSnF4", "space_group": "P4/nmm", "share_of_atoms": 0.667, "formation_energy_eV_per_atom": -3.338, "structure_is_from": "the Materials Project"}, {"formula": "SnF2", "space_group": "Pbcn", "share_of_atoms": 0.333, "formation_energy_eV_per_atom": -2.406, "structure_is_from": "our own calculations"}], "energy_above_that_mixture_meV_per_atom": -3}, "structure": {"cell": {"a": 11.934, "b": 8.185, "c": 8.412, "beta": 126.37}, "sites": [["Ba", "4e", 0, 0.1396, 0.25], ["Sn", "8f", 0.1615, 0.4064, 0.7434], ["F", "8f", 0.0866, 0.3648, 0.1184], ["F", "8f", 0.14, 0.0066, 0.6082], ["F", "8f", 0.1941, 0.3821, 0.5268]], "relaxed_in": "r²SCAN", "before_relaxation": {"source": "a calculated one from the Alexandria database", "space_group": "C2/c", "cell": {"a": 12.165, "b": 8.58, "c": 8.22, "beta": 124.74}, "sites": [["Ba", "4e", 0, 0.1452, 0.25], ["Sn", "8f", 0.1654, 0.4262, 0.7511], ["F", "8f", 0.0842, 0.3585, 0.1047], ["F", "8f", 0.1379, 0.0175, 0.6168], ["F", "8f", 0.1922, 0.3882, 0.5131]]}}, "notes_on_the_results": {"notes": ["Through its 10 F, Ba shares edges with 4 Ba and 8 Sn. Through its 5 F, Sn shares edges with 4 Ba and 1 Sn, and corners with 2 Sn (Sn–F–Sn 133°).", "The SnF₂ in the mixture lies 4 meV per atom below a measured form, which is in space group C2/c (COD 1523455).", "Another structure of this formula, one built by analogy in space group P-1, lies 10 meV per atom above the crystal.", "No moments survive from a start with parallel spins.", "The band gap is indirect, from Γ to a point near k = (0.04, 0.61, 0.26). The least direct gap lies at a point near k = (0, 0.53, 0). Here k is in the reciprocal axes of the conventional cell."]}, "run_times": {"relaxation_and_ground_state": ["The learned potential PET-MAD, first guess at the structure, which DFT may not use (18 atoms): 13 s on 4 vCPUs (AMD EPYC).", "r²SCAN single point, 2 runs (18 atoms): 7 s (24 k-points) and 21 s (36 k-points, spin-polarised) on 4 vCPUs (AMD EPYC).", "r²SCAN single point (18 atoms, 5×5×5 k-mesh): 21 s on 16 vCPUs (AMD EPYC).", "r²SCAN relaxation (18 atoms, 36 k-points, 7 steps): 15 s on 16 vCPUs (AMD EPYC).", "r²SCAN single point with band energies, 3 runs (18 atoms, 36 k-points): from 7 s (bands at 30 k-points) to 11 s (bands at 69 k-points) on 16 vCPUs (AMD EPYC), summing to 28 s.", "r²SCAN+SOC single point with band energies (18 atoms, 24 k-points, bands at 15 k-points): 14 s on 16 vCPUs (AMD EPYC).", "Together these used 24 vCPU-minutes."]}}